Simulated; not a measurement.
{"formula": "Ag2GeS3", "space_group": "Cmc2_1", "property": "core-level binding energy in X-ray photoemission", "of": {"line": "S 2p3/2"}, "method": {"name": "HSE06 without the valence electrons' spin–orbit coupling, with a core electron taken out of one atom in a supercell of 48 atoms, and the valence electrons relaxed (ΔSCF)", "program": "dft", "known_error": "In our tests without moments, this calculation in HSE06 missed 25 measured lines of B to Ti by 0.45 eV on average, mostly on the low side."}, "notes": ["The hole leaves the supercell charged. The DFT code adds 0.27 eV for its periodic images, with the electrons' permittivity of 6.8 to 7.6 that it gives in r²SCAN.", "Counted from the valence band's top, an energy tells as much of that top as of the atom's charge, and a spectrum that is counted from the Fermi level would lie higher.", "The sites of S are numbered as the structure lists them, and a value without a site is the mean over its atoms.", "The energies are the calculation's own, with no measured line to set their scale. In the supercell, the DFT code's search for a lower state of the electrons was off. Satellites, vibrations and surfaces are left out.", "The remaining notes are on the crystal's structure and ground state.", "r²SCAN puts Cu's and Ag's filled d levels too high, so such a compound's gap is typically 0.6 to 1.1 eV too narrow, and can close."], "caution": "The crystal's structure or ground state is in some doubt; see the notes after the results.", "structure": {"cell": {"a": 11.814, "b": 7.04, "c": 6.451}, "sites": [["Ag", "8b", 0.1549, 0.1475, 0], ["Ge", "4a", 0, 0.3407, 0.4713], ["S", "4a", 0, 0.3592, 0.8348], ["S", "8b", 0.1565, 0.1956, 0.3889]], "relaxed_in": "r²SCAN", "starting_structure": "a calculated one from the Materials Project"}, "values": {"binding_energy_from_the_valence_band_top_eV": 160.97, "binding_energy_from_the_valence_band_top_by_site_eV": {"S1": 161.46, "S2": 160.72}, "counted_from": "the valence band's top"}, "ground_state": {"method": "r²SCAN", "program": "dft", "energy_above_hull_meV_per_atom": 5, "magnetic_order": "none"}, "notes_on_the_results": {"notes": ["The same calculation in plain r²SCAN gives a mean of 163.46 eV. Part of that difference is the core's own, and alike in all of the element's crystals.", "The remaining notes are on the crystal's structure and ground state.", "The crystal lies 5 meV per atom above another structure of this formula, one from our own calculations in space group Cc."]}, "run_times": {"this_property": ["HSE06 single point (12 atoms, 32 k-points): 22 s on 16 vCPUs (AMD EPYC).", "r²SCAN DFPT permittivity and Born charges with their ground state (12 atoms, 120 k-points, further k-points of its own for the field's response): 94 s on 16 vCPUs (AMD EPYC).", "pydefect, image-charge correction: 2 s on 4 vCPUs (AMD EPYC).", "HSE06 ΔSCF core-level binding energy from a ground state and a spin-polarised core-hole run, 2 runs (48 atoms, 8 k-points): 16 to 18 min each on 32 vCPUs (AMD EPYC).", "r²SCAN single point (12 atoms, 32 k-points): 12 s on 4 vCPUs (AMD EPYC).", "r²SCAN ΔSCF core-level binding energy from a ground state and a spin-polarised core-hole run, 2 runs (48 atoms, 8 k-points): 93 to 99 s each on 16 vCPUs (AMD EPYC).", "Together these used 20 vCPU-hours."]}}